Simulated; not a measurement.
{"formula": "NaScNp2O8", "space_group": "Cmmm", "property": "effective masses", "method": {"name": "r²SCAN without spin–orbit coupling or phonons, as the bare bands' conductivity masses, averaged over each edge's carriers at 300 K", "program": "The DFT code and BoltzTraP2 26.3.1"}, "notes": ["A carrier's mass is the harmonic mean over directions.", "The distance to the next band is the least at one k-point, among the states within 0.1 eV of the edge.", "The masses are averaged over magnetic domains.", "The moments are held in their order, which a real crystal may have lost at 300 K. Another order, even of nearly the same energy, can halve or double a heavy mass.", "Values are capped at 50 mₑ. A heavier mass is only rough, and the interpolation's noise can make it far too light.", "In reality an actinide's 5f bands are much changed by spin–orbit coupling and by correlation, which are left out, so the figures for any edge that is made of them are only a rough guide.", "The remaining notes are on the crystal's structure and ground state.", "A partly filled 5f shell has several states in r²SCAN, and a calculation can end in one that is up to 0.1 eV per atom above the lowest, with another gap and another ranking of the magnetic orders.", "The ground state's moments on neptunium are the spins alone, without the orbital moments that spin–orbit coupling brings. The real moments on neptunium, and their order, may be quite different, or they may vanish.", "r²SCAN puts the filled 5f levels of neptunium too high and the empty ones too low, so the real gap may be much wider than r²SCAN's, as it was by 1.5 to 2 eV in our tests of three dioxides.", "With spin–orbit coupling a gap in r²SCAN is usually too narrow, so it needn't be nearer the real one than the gap without.", "r²SCAN can choose the wrong magnetic order, or give one to a crystal that really has none."], "caution": "Some of these results are doubtful; see the notes after them.", "structure": {"cell": {"a": 6.664, "b": 6.936, "c": 6.916}, "sites": [["Na", "2a", 0, 0, 0], ["Sc", "2d", 0, 0, 0.5], ["Np", "4l", 0, 0.5, 0.2495], ["O", "4i", 0, 0.3233, 0], ["O", "4j", 0, 0.3053, 0.5], ["O", "8o", 0.2117, 0, 0.268]], "relaxed_in": "r²SCAN", "starting_structure": "a calculated one from the Alexandria database"}, "values": {"electron_mass_mₑ": 4.9, "electron_masses_by_direction_mₑ": {"along c": 1.9, "along b": 11, "along a": "over 50"}, "electron_density_of_states_mass_mₑ": 9.2, "effective_density_of_conduction_states_at_300_K_per_cm3": 7e+20, "distance_to_the_next_conduction_band_of_its_spin_eV": 0.0, "hole_mass_mₑ": 26, "hole_masses_by_direction_mₑ": {"along a": 12, "along c": "over 50", "along b": "over 50"}, "hole_density_of_states_mass_mₑ": 16, "effective_density_of_valence_states_at_300_K_per_cm3": 1.5e+21, "distance_to_the_next_valence_band_of_its_spin_eV": 0.0}, "ground_state": {"method": "r²SCAN", "program": "dft", "energy_above_hull_meV_per_atom": 42, "magnetic_order": "antiferromagnetic"}, "notes_on_the_results": {"notes": ["Electrons: 1.95 mₑ along c, 10.8 along b and 140 along a, with a harmonic mean of 4.91. Their density-of-states mass, with all bands and valleys, is 9.21 mₑ. At the edge's own wavevector, the next band of its spin lies 0.09 eV higher. Among the states within 0.1 eV of the edge, that vertical distance falls to zero.", "Holes: 11.6 mₑ along a, 70 along c and 75 along b, with a harmonic mean of 26.4. Their density-of-states mass, with all bands and valleys, is 15.5 mₑ. At the edge's own wavevector, the next band of its spin lies 0.07 eV lower. Among the states within 0.1 eV of the edge, that vertical distance falls to zero.", "The gap of these bands, 1.42 eV, is well under HSE06's, 3.13, so their edges may be other states than the real ones, or have other shapes.", "The magnetic cell is twice as large as the crystal's primitive cell. That folds the bands, so the next band can be the same one, brought from another wavevector."], "on_the_method": {"known_error": "We have no test on magnets or on bands as narrow as its electrons' and holes', whose masses depend strongly on the functional, and whose real carriers often hop as small polarons."}}, "run_times": {"this_property": ["r²SCAN single point with band energies, 4 runs (24 atoms, 128 k-points, spin-polarised): from 24 s (bands at 57 k-points) to 3.0 min (bands at 320 k-points) on 16 vCPUs, summing to 8.4 min.", "BoltzTraP2, band interpolation and Boltzmann transport (24 atoms, 16 bands, 308 irreducible k-points): 8 s on 4 vCPUs (Intel Xeon).", "Together these used 2.2 vCPU-hours."]}}